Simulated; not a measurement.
{"formula": "Sc2AlGe", "space_group": "P2_1/m", "property": "Bader charges", "method": {"name": "r²SCAN, with Bader's analysis of the density", "program": "our DFT code", "known_error": "In our tests on over 100 crystals, our DFT code's and VASP's mean charges of an element differed by 0.01 e in the median, and by about 0.3 e at most, in perchlorates, where our DFT code's match a calculation with all the electrons."}, "notes": ["A Bader charge is not an oxidation state: in a salt it's usually smaller, and in an alloy it also counts how the atoms share the space.", "Our own script averages the atoms' charges, and gives any maximum of the density on a bond between two like atoms of a non-metal or metalloid to those atoms.", "Electrons between the atoms, as in an electride, count as an atom's unless the density has a maximum there."], "values": {"mean_charges_e": {"Sc": 1.45, "Al": -0.54, "Ge": -2.36}, "mean_basin_volumes_Å3": {"Sc": 12.7, "Al": 23.5, "Ge": 31.1}}, "structure": {"cell": {"a": 5.51, "b": 3.82, "c": 7.972, "beta": 107.43}, "sites": [["Sc", "2e", 0.1939, 0.25, 0.4235], ["Sc", "2e", 0.7145, 0.25, 0.9352], ["Al", "2e", 0.6238, 0.25, 0.2925], ["Ge", "2e", 0.1327, 0.25, 0.7944]], "relaxed_in": "r²SCAN", "starting_structure": "a calculated one from the Alexandria database"}, "ground_state": {"method": "r²SCAN", "program": "our DFT code", "energy_above_hull_meV_per_atom": 83, "magnetic_order": "none"}, "run_times": {"this_property": ["Our DFT code, r²SCAN single point with Bader charges (8 atoms, 560 k-points): 8 s on 16 vCPUs (AMD EPYC)."]}}